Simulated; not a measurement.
{"formula": "C30H28N2O4", "space_group": "P-1", "property": "refractive index and optical absorption", "method": {"name": "r²SCAN+rVV10 by independent particles, moved to HSE06's gap, without excitons, local fields, phonons or spin–orbit coupling", "program": "dft", "known_error": "In our tests on three crystals of molecules or rare-gas atoms the refractive index was 6 to 9% too high, partly because their relaxed cells are denser than the measured ones."}, "notes": ["Local fields, which are strong in a molecule or a molecular ion, would lower the index most along its bonds, and can halve the birefringence, though they hardly changed a carbonate's.", "The onsets rest on HSE06's gap, which is too narrow in such crystals, and leave out excitons, which lower a real edge and so take back much of that error, or reverse it. In our two tests, that gap lay 0.3 and 0.4 eV above the measured edge of absorption.", "Coordinates of k are in the reciprocal axes of the conventional cell.", "The remaining notes are on the crystal's structure and ground state.", "In a crystal of molecules, the gap in r²SCAN+rVV10 was typically 35 to 45% narrower than by G₀W₀ in our tests."], "values": {"refractive_index_at_long_wavelengths": 1.78, "electronic_permittivity": 3.18, "refractive_index_at_589_nm": 1.83, "refractive_index_at_589_nm_by_polarisation": {"at 33° from b": 1.65, "at 32° from a": 1.89, "at 28° from c": 1.95}, "birefringence_at_long_wavelengths": 0.263, "birefringence_at_589_nm": 0.302, "abbe_number": 21, "onset_of_direct_absorption_at_1_per_μm_eV": 3.67, "onset_above_band_gap_eV": 0.14, "onset_of_direct_absorption_at_10_per_μm_eV": 4.57, "direct_absorption_at_589_nm_per_μm": 0, "efficiency_of_an_ideal_solar_cell_0.5_μm_thick_by_direct_absorption_percent": 0.5}, "structure": {"cell": {"a": 5.793, "b": 8.231, "c": 12.756, "alpha": 71.89, "beta": 83.07, "gamma": 80.05}, "sites": [["C", "2i", 0.0108, 0.345, 0.4816], ["C", "2i", 0.1079, 0.6383, 0.4197], ["C", "2i", 0.1152, 0.4764, 0.4041], ["C", "2i", 0.1164, 0.4451, 0.2151], ["C", "2i", 0.1414, 0.8329, 0.2222], ["C", "2i", 0.1577, 0.9516, 0.3763], ["C", "2i", 0.2224, 0.7881, 0.3395], ["C", "2i", 0.2664, 0.3336, 0.0458], ["C", "2i", 0.2884, 0.3587, 0.1462], ["C", "2i", 0.3148, 0.7936, 0.8426], ["C", "2i", 0.3347, 0.8189, 0.9442], ["C", "2i", 0.4559, 0.333, 0.3087], ["C", "2i", 0.459, 0.2434, 0.001], ["C", "2i", 0.4933, 0.2954, 0.2011], ["C", "2i", 0.4911, 0.7415, 0.3365], ["H", "2i", -0.0323, 0.9918, 0.3826], ["H", "2i", 0.0231, 0.2253, 0.4618], ["H", "2i", 0.0498, 0.149, 0.7776], ["H", "2i", 0.108, 0.3812, 0.0021], ["H", "2i", 0.2116, 0.7332, 0.183], ["H", "2i", 0.1558, 0.8418, 0.7993], ["H", "2i", 0.2055, 0.9525, 0.171], ["H", "2i", 0.1876, 0.8883, 0.9812], ["H", "2i", 0.2274, 0.9346, 0.4553], ["H", "2i", 0.2364, 0.0555, 0.3144], ["H", "2i", 0.4299, 0.1468, 0.7168], ["H", "2i", 0.4465, 0.2223, 0.9222], ["H", "2i", 0.4482, 0.2904, 0.5809], ["H", "2i", 0.4445, 0.367, 0.6961], ["O", "2i", 0.083, 0.4861, 0.8031], ["O", "2i", 0.4182, 0.7145, 0.6155], ["N", "2i", 0.2316, 0.433, 0.3085]], "relaxed_in": "r²SCAN+rVV10", "starting_structure": "a measured one from the Crystallography Open Database"}, "ground_state": {"method": "r²SCAN+rVV10", "program": "dft", "energy_above_hull_meV_per_atom": 161, "magnetic_order": "none"}, "notes_on_the_results": {"notes": ["Every transition is moved up by 0.78 eV, which makes the least direct gap 3.65 eV, as in HSE06. The band gap in HSE06 is 3.53 eV, and without phonons nothing is absorbed between the two.", "The transition across r²SCAN+rVV10's least direct gap, at the zone-boundary point k = (0, 0, 0.5), is forbidden or nearly so: its Kane energy 2|p|²/m is under 0.01 eV. The first transition at that point whose mean Kane energy is 1 eV or more lies 1.43 eV higher.", "Some polarisation reaches 1 per μm at 3.65 eV, and at 4.57 eV all of them do, a spread of 0.91 eV. The first polarisation lies at 33° from c and the last at 33° from b, 63° apart. In between, the strongest absorption falls back to 0.56 per μm, at 4.08 eV.", "Up to 11 eV, the mean ε₂, smoothed by 0.1 eV, has 5 peaks, of which the lowest in energy and the most prominent are 4.8 at 5.1 eV, 4.8 at 5.6 eV, 1.3 at 7.3 eV and 1.4 at 8.7 eV."]}, "run_times": {"this_property": ["HSE06 single point with band energies (64 atoms, 24 k-points, bands at 4 k-points): 42 s on 32 vCPUs (Intel Xeon).", "r²SCAN+rVV10 single point with independent-particle optics (64 atoms, 36 k-points, 18-point k-mesh for the optics, 236 bands, k·p interpolation between the k-points): 32 s on 16 vCPUs (AMD EPYC).", "r²SCAN+rVV10 single point with independent-particle optics (64 atoms, 36 k-points, 1 k-point for the optics, 87 empty bands): 58 s on 16 vCPUs (Intel Xeon).", "Together these used 46 vCPU-minutes."]}}